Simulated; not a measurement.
{"formula": "Y3SbO3", "space_group": "C2/m", "property": "refractive index and optical absorption", "method": {"name": "r²SCAN by independent particles, moved to HSE06's gap, without excitons, local fields, phonons or spin–orbit coupling", "program": "dft", "known_error": "In our tests on 54 crystals with direct gaps over 1.2 eV, it missed the refractive index measured below the gap by 3% on average, while Abbe numbers were about a quarter too high, and absorption near the edge was often only half the measured."}, "notes": ["If p, d or f levels of Sb form a band edge, spin–orbit coupling mixes them, which can brighten a weak or forbidden transition, though not one that parity forbids, and can shrink the spread between polarisations.", "Coordinates of k are in the reciprocal axes of the conventional cell."], "values": {"refractive_index_at_long_wavelengths": 2.8, "electronic_permittivity": 7.84, "refractive_index_at_589_nm": 2.96, "refractive_index_at_589_nm_by_polarisation": {"along b": 3.17, "at 14° from a": 2.84, "at 43° from c": 3.14}, "birefringence_at_long_wavelengths": 0.547, "birefringence_at_589_nm": 0.335, "abbe_number": null, "onset_of_direct_absorption_at_1_per_μm_eV": 1.66, "onset_above_band_gap_eV": 0.7, "onset_of_direct_absorption_at_10_per_μm_eV": 1.82, "direct_absorption_at_589_nm_per_μm": 13, "efficiency_of_an_ideal_solar_cell_0.5_μm_thick_by_direct_absorption_percent": 15.0}, "structure": {"cell": {"a": 13.067, "b": 3.856, "c": 11.702, "beta": 118.43}, "sites": [["Y", "4i", 0.1204, 0, 0.4419], ["Y", "4i", 0.1285, 0, 0.9009], ["Y", "4i", 0.3431, 0, 0.793], ["Sb", "4i", 0.3813, 0, 0.3189], ["O", "4i", 0.0629, 0, 0.1924], ["O", "4i", 0.3108, 0, 0.5913], ["O", "4i", 0.3363, 0, 0.9851]], "relaxed_in": "r²SCAN", "starting_structure": "a guess, made by putting other elements into another crystal's structure, and relaxing or resizing it with learned potentials"}, "ground_state": {"method": "r²SCAN", "program": "dft", "energy_above_hull_meV_per_atom": 39, "magnetic_order": "none"}, "notes_on_the_results": {"notes": ["Every transition is moved up by 0.26 eV, which makes the least direct gap 1.46 eV, as in HSE06. The band gap in HSE06 is 0.95 eV, and without phonons nothing is absorbed between the two.", "The transition across r²SCAN's least direct gap, at a point near k = (0.83, 0, −0.83), is weak: its Kane energy 2|p|²/m is 0.01 eV, as a mean over polarisations. The first transition at that point whose mean Kane energy is 1 eV or more lies 0.35 eV higher.", "Some polarisation reaches 1 per μm at 1.59 eV, and at 2.24 eV all of them do, a spread of 0.65 eV. The first polarisation lies along b and the last along a, 90° apart.", "Up to 8 eV, the mean ε₂, smoothed, has 5 peaks, of which the lowest in energy and the most prominent are 4.5 at 1.9 eV, 8.6 at 4.0 eV, 7.8 at 5.4 eV and 5.4 at 7.6 eV.", "Light of 589 nm lies above the direct gap, so the index there is the real part of a complex one, which we haven't tested and which can change fast with the wavelength. The mean index doesn't rise from 656 nm to 486, where it is 3.37 and 3.09, so it has no Abbe number.", "Sunlight (AM1.5G) offers 50.8 mA/cm² above the band gap of 0.95 eV, of which a film 500 nm thick on a mirror, with no reflection at its front, absorbs 25.2 by direct transitions. With only the radiative loss of a perfect absorber with that gap, a film's efficiency would be 15.0%. With so indirect a gap a real film also absorbs with a phonon's help, as silicon does, and could be far more efficient.", "The onsets share the error of HSE06's gap. In our tests on 27 semiconductors to which it gave under 1 eV, HSE06 missed the measured gap by 0.2 eV on average.", "The remaining notes are on the crystal's structure and ground state.", "At its size, the gap in r²SCAN is typically 20 to 40% too narrow, by our tests, and can be under half the real one."]}, "run_times": {"this_property": ["HSE06 single point with band energies, 2 runs (14 atoms, 81 k-points): 42 s (bands at 7 k-points) and 43 s (bands at 1 k-point) on 16 vCPUs (AMD EPYC).", "r²SCAN single point with independent-particle optics, 2 runs (14 atoms, 135 k-points): 33 s (1 k-point for the optics, 50 empty bands) and 12 min (82 empty bands) on 4 vCPUs (AMD EPYC).", "Together these used 75 vCPU-minutes."]}}